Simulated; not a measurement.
{"formula": "RhSnF6", "space_group": "P-1", "property": "relaxed structure and formation energy", "method": {"name": "r²SCAN", "program": "dft", "known_error": "On oxides and halides in our tests, it missed measured formation enthalpies by 0.07 eV per atom and volumes by 1% on average. Its competing phases and elements may have used any of our builds. Put on one zero, their energies agreed within 0.13 meV per atom in nine of ten, but about one magnetic run in fifty ended in another state."}, "notes": ["A learned potential took the relaxation's first steps, and DFT finished it. No distortion of lower symmetry was looked for, except any that an order of spins or orbitals brings, so the crystal may be unstable against one.", "The values with spin–orbit coupling rest on a further run, with no atom moved and the spins started along c. All the others leave it out.", "The hull is built from a list of measured and predicted phases of these elements, in the same method. Most of those were relaxed by a learned potential and then loosely by DFT, which in a few left the potential's cell as it was.", "In our tests the cohesive energies of 22 transition metals missed by 0.4 eV per atom on average, and a compound carries its elements' errors in proportion.", "A label such as F1 counts that element's sites, in the structure's order.", "The formation energy is relative to fcc Rh, grey Sn and F₂ molecules.", "The magnetic orders were compared without spin–orbit coupling, which is strong on Rh, and can change which is lowest.", "r²SCAN can choose the wrong magnetic order, or give one to a crystal that really has none."], "caution": "Some of these results are doubtful; see the notes after them.", "structure": {"cell": {"a": 5.062, "b": 5.143, "c": 5.527, "alpha": 64.28, "beta": 89.51, "gamma": 61.48}, "sites": [["Rh", "1a", 0, 0, 0], ["Sn", "1f", 0.5, 0, 0.5], ["F", "2i", 0.1121, 0.143, 0.2566], ["F", "2i", 0.2493, 0.1573, 0.7437], ["F", "2i", 0.4301, 0.4499, 0.2736]], "relaxed_in": "r²SCAN", "before_relaxation": {"source": "a guess, made by putting other elements into another crystal's structure, and relaxing or resizing it with learned potentials", "space_group": "R-3", "cell": {"a": 5.387, "c": 14.368}, "sites": [["Rh", "3a", 0, 0, 0], ["Sn", "3b", 0, 0, 0.5], ["F", "18f", 0.0009, 0.3943, 0.7509]]}}, "values": {"formation_energy_eV_per_atom": -2.19, "energy_above_hull_meV_per_atom": 53, "cohesive_energy_eV_per_atom": 3.94, "band_gap_eV": 1.08, "gap_is_direct": false, "least_direct_gap_eV": 1.22, "density_g_per_cm3": 5.05, "volume_Å3_per_atom": 13.78, "magnetic_order": "ferromagnetic", "kind_of_order_is_decided_in_this_method": false, "net_moment_μB_per_formula_unit": 1.0, "formation_energy_with_spin_orbit_eV_per_atom": -2.189, "band_gap_with_spin_orbit_eV": 1.03, "dimensions_of_bonding": 3, "is_polar": false, "nearest_neighbours_Å": {"Sn–F": 1.94, "Rh–F": 2.05}, "neighbours": {"Rh": "6 F (4 at 2.05 and 2 at 2.34 Å) [RhF₆ octahedron, uneven bonds, angles 87 to 93°]", "Sn": "6 F (2 at 1.94 and 4 at 2.00 Å) [SnF₆ octahedron]", "F1": "1 Sn at 2.00 Å and 1 Rh at 2.05 Å (Sn–F–Rh 137°)", "F2": "1 Sn at 2.00 Å and 1 Rh at 2.05 Å (Sn–F–Rh 134°)", "F3": "1 Sn at 1.94 Å and 1 Rh at 2.34 Å (Sn–F–Rh 137°)"}, "shortest_distances_of_other_pairs_Å": {"Rh–Sn": 3.73}, "lowest_mixture_of_other_formulas": [{"formula": "SnF4", "space_group": "I4/mmm", "share_of_atoms": 0.625, "formation_energy_eV_per_atom": -2.623, "structure_is_from": "the Materials Project"}, {"formula": "RhF3", "space_group": "R-3c", "share_of_atoms": 0.333, "formation_energy_eV_per_atom": -1.811, "structure_is_from": "the Materials Project"}, {"formula": "Rh", "share_of_atoms": 0.042}], "energy_above_that_mixture_meV_per_atom": 53}, "notes_on_the_results": {"notes": ["Another state ties with parallel spins, which are shown by convention.", "The lowest orders that were compared lie within 1 meV per magnetic atom of each other, so in this method the crystal would order only below about 10 K, if at all, unless other pairs of spins couple more strongly.", "The crystal's relaxation began in space group R-3 with 8 atoms in the primitive cell, and didn't keep that symmetry.", "Through its 6 F, Rh shares corners with 6 Sn. Through its 6 F, Sn shares corners with 6 Rh.", "No other structure of this formula was found to lie lower.", "The magnetic order is undecided, since the lowest states are too close to rank with confidence.", "The starting structure's symmetry leaves electrons in a partly filled degenerate level, so strains that split it were tried too, and led to this state.", "The band gap is indirect, from Γ to a point near k = (0.47, 0.25, 0.51). Both edges of the gap belong to the majority spin. The least direct gap within one spin lies at a point near k = (0.51, 0.26, 0.49). Here k is in the reciprocal axes of the conventional cell.", "Without a U, the gap in r²SCAN of a compound with moments on an open d shell can be several times too narrow."]}, "run_times": {"relaxation_and_ground_state": ["The learned potential PET-MAD, first guess at the structure, which DFT may not use (8 atoms): 12 s on 4 vCPUs (Intel Xeon).", "r²SCAN single point, 14 runs: from 6 s (8 atoms, 196 k-points, light settings) to 28 s (8 atoms, 256 k-points, spin-polarised, light settings) on 4 vCPUs, summing to 3.2 min.", "r²SCAN single point, 11 runs (spin-polarised): from 7 s (16 atoms, 72 k-points, light settings) to 28 s (32 atoms, 64 k-points, light settings) on 16 vCPUs (AMD EPYC), summing to 2.6 min.", "r²SCAN relaxation, 3 runs (spin-polarised): from 17 s (8 atoms, 7×7×7 k-mesh, 8 steps) to 58 s (8 atoms, 392 k-points, 15 steps) on 16 vCPUs (AMD EPYC), summing to 1.8 min.", "r²SCAN single point with band energies, 2 runs (8 atoms, 392 k-points, spin-polarised): 14 s (bands at 23 k-points) and 16 s (bands at 260 k-points) on 16 vCPUs (AMD EPYC).", "r²SCAN single point with band energies (8 atoms, 60 k-points, bands at 19 k-points, spin-polarised): 14 s on 4 vCPUs (AMD EPYC).", "r²SCAN+SOC single point with band energies (8 atoms, 60 k-points, bands at 19 k-points): 11 s on 16 vCPUs (AMD EPYC).", "Together these used 96 vCPU-minutes."]}}